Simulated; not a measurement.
{"formula": "Cs2TlAsCl6", "space_group": "P2_1/c", "property": "relaxed structure and formation energy", "method": {"name": "r²SCAN+rVV10", "program": "our DFT code"}, "notes": ["The values with spin–orbit coupling rest on a further run, with no atom moved. All the others leave it out. In our tests on six compounds, our DFT code and VASP differed by 0.01 eV per atom on average in the coupling's effect on the formation energy.", "The hull is built from a list of measured and predicted phases of these elements, in the same method. Most of those were relaxed by a learned potential and then loosely by DFT, which in a few left the potential's cell as it was.", "Without spin–orbit coupling, which lowers free atoms of Tl, Pb, Bi and Po, the cohesive energy is too high.", "A label such as Cl1 counts that element's sites, in the structure's order.", "The formation energy is relative to bcc Cs, hcp Tl, grey As and Cl₂ molecules.", "Without spin–orbit coupling, the gap in r²SCAN+rVV10 of a halide of Tl or Pb is typically about 10% too narrow.", "With spin–orbit coupling a gap in r²SCAN+rVV10 is usually too narrow, so it needn't be nearer the real one than the gap without."], "caution": "Some of these results are doubtful; see the notes after them.", "values": {"formation_energy_eV_per_atom": -1.569, "energy_above_hull_meV_per_atom": 33, "cohesive_energy_eV_per_atom": 3.05, "band_gap_eV": 1.61, "gap_is_direct": true, "least_direct_gap_eV": 1.61, "density_g_per_cm3": 3.92, "volume_Å3_per_atom": 32.13, "magnetic_order": "none", "formation_energy_with_spin_orbit_eV_per_atom": -1.552, "band_gap_with_spin_orbit_eV": 1.14, "least_direct_gap_with_spin_orbit_eV": 1.14, "dimensions_of_bonding": 3, "is_polar": false, "nearest_neighbours_Å": {"As–Cl": 2.49, "Tl–Cl": 2.97, "Cs–Cl": 3.63}, "neighbours": {"Cs": "12 Cl at 3.63 to 4.17 Å [CsCl₁₂ cuboctahedron]", "Tl": "6 Cl at 2.97 Å [TlCl₆ octahedron]", "As": "6 Cl at 2.49 Å [AsCl₆ octahedron]", "Cl1": "1 As at 2.49 Å, 1 Tl at 2.97 Å (As–Cl–Tl 169°) and 4 Cs at 3.64 to 4.12 Å", "Cl2": "1 As at 2.49 Å, 1 Tl at 2.97 Å (As–Cl–Tl 169°) and 4 Cs at 3.63 to 4.17 Å", "Cl3": "1 As at 2.49 Å, 1 Tl at 2.97 Å (As–Cl–Tl 169°) and 4 Cs at 3.64 to 4.16 Å"}, "shortest_distances_of_other_pairs_Å": {"Cs–As": 4.61}, "lowest_mixture_of_other_formulas": [{"formula": "Cs3As2Cl9", "space_group": "P-3m1", "share_of_atoms": 0.7, "formation_energy_eV_per_atom": -1.607, "structure_is_from": "the Materials Project"}, {"formula": "TlCl", "space_group": "Pm-3m", "share_of_atoms": 0.2, "formation_energy_eV_per_atom": -1.214, "structure_is_from": "the Materials Project"}, {"formula": "CsCl", "space_group": "Pm-3m", "share_of_atoms": 0.1, "formation_energy_eV_per_atom": -2.341, "structure_is_from": "the Materials Project"}], "energy_above_that_mixture_meV_per_atom": 33}, "structure": {"cell": {"a": 7.739, "b": 7.637, "c": 13.344, "beta": 125.42}, "sites": [["Cs", "4e", 0.2512, 0.0127, 0.7501], ["Tl", "2a", 0, 0, 0], ["As", "2d", 0.5, 0, 0.5], ["Cl", "4e", 0.24, -0.0031, 0.272], ["Cl", "4e", 0.2744, 0.7114, 0.0184], ["Cl", "4e", 0.3055, 0.2522, 0.0141]], "relaxed_in": "r²SCAN+rVV10", "before_relaxation": {"source": "a calculated one from the Alexandria database", "space_group": "P2_1/c", "cell": {"a": 7.854, "b": 7.884, "c": 13.631, "beta": 125.01}, "sites": [["Cs", "4e", 0.2568, 0.0308, 0.7505], ["Tl", "2a", 0, 0, 0], ["As", "2d", 0.5, 0, 0.5], ["Cl", "4e", 0.2323, 0.0033, 0.2759], ["Cl", "4e", 0.2693, 0.6934, 0.0237], ["Cl", "4e", 0.3301, 0.2444, 0.0219]]}}, "notes_on_the_results": {"notes": ["DFT reaches this structure both by itself and after a learned potential has taken the relaxation's first steps. No distortion of lower symmetry was looked for, except any that an order of spins or orbitals brings, so the crystal may be unstable against one.", "Through its 6 Cl, Tl shares corners with 6 As. Through its 6 Cl, As shares corners with 6 Tl. That count leaves out Cs.", "Another structure of this formula, one from the Materials Project in space group Fm-3m, is level with the crystal, and has nearly the same volume.", "No moments survive from a start with parallel spins.", "The band gap is direct, at Γ."], "on_the_method": {"known_error": "On compounds with a large volume per atom in our tests, it missed measured formation enthalpies by 0.06 eV per atom and volumes by 1.7% on average. Its competing phases and elements may have used any of our builds. Put on one zero, their energies agreed within 0.13 meV per atom in nine of ten, but about one magnetic run in fifty ended in another state."}}, "run_times": {"relaxation_and_ground_state": ["The learned potential PET-MAD, first guess at the structure, which DFT may not use (20 atoms): 11 s on 4 vCPUs (AMD EPYC).", "Our DFT code, r²SCAN+rVV10 single point, 2 runs (20 atoms, 18 k-points, spin-polarised): 9 to 11 s each on 16 vCPUs (Intel Xeon).", "Our DFT code, r²SCAN+rVV10 single point (20 atoms, 12 k-points): 19 s on 4 vCPUs (Intel Xeon).", "Our DFT code, r²SCAN+rVV10 relaxation, 4 runs (20 atoms): from 10 s (75 k-points, 2 steps) to 42 s (18 k-points, 9 steps) on 16 vCPUs, summing to 92 s.", "Our DFT code, r²SCAN+rVV10 single point with band energies, 4 runs (20 atoms, 18 k-points): from 7 s (bands at 10 k-points) to 20 s (bands at 66 k-points) on 16 vCPUs (Intel Xeon), summing to 45 s.", "Our DFT code, r²SCAN+rVV10+SOC single point with band energies, 2 runs (20 atoms, 12 k-points): 25 s (with a search for the band edges over many further k-points) and 27 s (bands at 10 k-points) on 16 vCPUs (Intel Xeon).", "Together these used 58 vCPU-minutes."]}}